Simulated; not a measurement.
{"formula": "PtAg8Au2", "space_group": "Immm", "property": "electric field gradients and quadrupole couplings", "method": {"name": "r²SCAN", "program": "dft", "known_error": "These runs use's own PAW data, which differ from the ground state's."}, "notes": ["The gradients are for atoms at rest. Vzz is the tensor's principal value of largest size. A coupling is the size of eQVzz/h, for the isotope's tabulated quadrupole moment Q (Stone, IAEA, INDC(NDS)-0833, 2021). A site's number counts its element's sites in the structure's order.", "Spin–orbit coupling is left out, which can move the gradients at and beside Pt and Au. In our tests it moved some heavy elements' by next to nothing, and Bi's in Bi₂Se₃ by over half.", "We haven't compared a gradient at Pt with measurement, so the known error doesn't cover it."], "caution": "Some of these results are doubtful; see the notes after them.", "structure": {"cell": {"a": 4.419, "b": 7.212, "c": 12.335}, "sites": [["Pt", "2a", 0, 0, 0], ["Ag", "4h", 0, 0.2049, 0.5], ["Ag", "4j", 0.5, 0, 0.1498], ["Ag", "8l", 0, 0.287, 0.1469], ["Au", "4i", 0, 0, 0.3013]], "relaxed_in": "r²SCAN", "starting_structure": "a calculated one from the Alexandria database"}, "values": {"sites": {"Pt": {"Vzz_1e21_V_per_m2": 1.9, "asymmetry": 0.41}, "Ag1": {"Vzz_1e21_V_per_m2": 1.12, "asymmetry": 0.5}, "Ag2": {"Vzz_1e21_V_per_m2": 4.76, "asymmetry": 0.06}, "Ag3": {"Vzz_1e21_V_per_m2": -4.25, "asymmetry": 0.73}, "Au": {"Vzz_1e21_V_per_m2": -7.03, "asymmetry": 0.86, "Vzz_axis": "along a", "isotope": "197Au", "quadrupole_coupling_size_MHz": 93.0, "highest_NQR_line_MHz": 51.9}}}, "ground_state": {"method": "r²SCAN", "program": "dft", "energy_above_hull_meV_per_atom": 78, "magnetic_order": "none"}, "notes_on_the_results": {"notes": ["By Löwdin's projections in the DFT code, Au's d orbitals hold 9.81 electrons, and dxy + dx²−y² − (dxz + dyz)/2 − dz² is +0.01, with z along the axis of Vzz. These counts move charge from anions to cations, so they compare only between sites with like neighbours, and to about 0.03 electron. A positive imbalance makes Vzz more positive, but uneven p orbitals, which aren't counted, often outweigh it.", "The gradient at Pt is what is left of large parts that cancel.", "The gradient at Au is less sure than the known error says. Those of linear gold(I) were 11 to 38% too small, and those of square-planar gold(III) up to 1.9 mm/s off, most of all where the measured one is near zero.", "At Pt, Ag1, Ag2 and Ag3, a coarser mesh of k-points may change the gradient by up to a quarter, or by 0.04 × 10²¹ V/m² where it is small.", "Where the asymmetry is near 1, Vzz's sign and axis say little."]}, "run_times": {"this_property": ["r²SCAN single point with electric field gradients (11 atoms, 1,080 k-points): 98 s on 4 vCPUs (Intel Xeon).", "r²SCAN single point with electric field gradients on a coarser k-mesh as a check (11 atoms, 480 k-points): 40 s on 4 vCPUs (Intel Xeon).", "r²SCAN single point (11 atoms, 480 k-points): 70 s on 4 vCPUs (Intel Xeon).", "Together these used 14 vCPU-minutes."]}}